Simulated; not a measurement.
{"formula": "BaCuSeF", "space_group": "P4/nmm", "property": "cell", "units": {"volume": "Å³ per atom", "a": "Å", "c": "Å"}, "notes": ["A calculated cell leaves out zero-point and thermal expansion, unless its method names them.", "The starting structure is a calculated one from the Materials Project, with 8 atoms in the primitive cell.", "A method without structure_from relaxed the crystal itself. Its time sums all of its runs on this crystal, with any search of magnetic orders. A method with structure_from starts from that ground state, whose runs its time leaves out, and so does one with relaxed_again_from, which then relaxes the crystal by its own method. Runs on elements and free atoms, which many crystals share, are mostly left out too. Machines differ, so like runs' times can differ severalfold. K-points are counted before symmetry."], "calculated": {"the local density approximation": [{"method": "LDA", "program": "our DFT code", "values": {"volume": 18.89, "a": 4.114, "c": 8.929}, "vCPU_hours": 0.047, "longest_run": "Our DFT code, LDA single point (8 atoms, 64 k-points, spin-polarised): 14 s on 4 vCPUs (AMD EPYC)"}], "GGAs": [{"method": "AM05", "program": "VASP 6.6.1", "values": {"volume": 19.87, "a": 4.182, "c": 9.089}}, {"method": "BLYP", "program": "our DFT code", "values": {"volume": 22.24, "a": 4.343, "c": 9.432}, "vCPU_hours": 0.053, "longest_run": "Our DFT code, BLYP single point (8 atoms, 64 k-points, spin-polarised): 15 s on 4 vCPUs (AMD EPYC)"}, {"method": "PBE", "program": "VASP 6.6.1", "values": {"volume": 20.86, "a": 4.254, "c": 9.223}}, {"method": "PBE", "program": "our DFT code", "values": {"volume": 20.85, "a": 4.252, "c": 9.225}, "vCPU_hours": 0.044, "longest_run": "Our DFT code, PBE relaxation (8 atoms, 64 k-points, 6 steps): 13 s on 4 vCPUs (AMD EPYC)"}, {"method": "PBEsol", "program": "our DFT code", "values": {"volume": 19.62, "a": 4.166, "c": 9.047}, "vCPU_hours": 0.069, "longest_run": "Our DFT code, PBEsol single point (8 atoms, 64 k-points, spin-polarised): 15 s on 4 vCPUs (AMD EPYC)"}, {"method": "PBEsol", "program": "VASP 6.6.1", "values": {"volume": 19.62, "a": 4.168, "c": 9.037}}, {"method": "revPBE", "program": "our DFT code", "values": {"volume": 21.59, "a": 4.301, "c": 9.338}, "vCPU_hours": 0.038, "longest_run": "Our DFT code, revPBE relaxation (8 atoms, 64 k-points, 6 steps): 10 s on 4 vCPUs (Intel Xeon)"}, {"method": "RPBE", "program": "our DFT code", "values": {"volume": 21.87, "a": 4.32, "c": 9.378}, "vCPU_hours": 0.053, "longest_run": "Our DFT code, RPBE single point (8 atoms, 64 k-points, spin-polarised): 16 s on 4 vCPUs (AMD EPYC)"}], "GGAs with dispersion forces": [{"method": "BEEF-vdW", "program": "VASP 6.6.1", "values": {"volume": 21.48, "a": 4.306, "c": 9.268}}, {"method": "optB86b-vdW", "program": "VASP 6.6.1", "values": {"volume": 20.16, "a": 4.22, "c": 9.058}}, {"method": "optB88-vdW", "program": "VASP 6.6.1", "values": {"volume": 20.57, "a": 4.25, "c": 9.109}}, {"method": "PBE+D3", "program": "our DFT code", "values": {"volume": 20.0, "a": 4.195, "c": 9.092}, "vCPU_hours": 0.041, "longest_run": "Our DFT code, PBE+D3 relaxation (8 atoms, 64 k-points, 5 steps): 11 s on 4 vCPUs (AMD EPYC)"}, {"method": "rev-vdW-DF2", "program": "VASP 6.6.1", "values": {"volume": 20.27, "a": 4.226, "c": 9.08}}, {"method": "revPBE+D3", "program": "our DFT code", "values": {"volume": 19.92, "a": 4.18, "c": 9.123}, "vCPU_hours": 0.04, "longest_run": "Our DFT code, revPBE+D3 relaxation (8 atoms, 64 k-points, 6 steps): 10 s on 4 vCPUs (Intel Xeon)"}, {"method": "rVV10", "program": "VASP 6.6.1", "values": {"volume": 20.97, "a": 4.278, "c": 9.167}}, {"method": "vdW-DF-cx", "program": "VASP 6.6.1", "values": {"volume": 19.84, "a": 4.196, "c": 9.015}}, {"method": "vdW-DF2", "program": "VASP 6.6.1", "values": {"volume": 22.63, "a": 4.393, "c": 9.381}}, {"method": "vdW-DF3-opt2", "program": "VASP 6.6.1", "values": {"volume": 20.12, "a": 4.216, "c": 9.054}}], "meta-GGAs": [{"method": "LAK", "program": "VASP 6.6.1", "values": {"volume": 21.31, "a": 4.274, "c": 9.334}}, {"method": "MS2", "program": "VASP 6.6.1", "values": {"volume": 20.08, "a": 4.196, "c": 9.123}}, {"method": "r²SCAN", "program": "our DFT code", "values": {"volume": 20.43, "a": 4.221, "c": 9.17}, "vCPU_hours": 0.061, "longest_run": "Our DFT code, r²SCAN single point with band energies (8 atoms, 64 k-points, bands at 58 k-points): 15 s on 4 vCPUs (AMD EPYC)"}, {"method": "r²SCAN", "program": "VASP 6.6.1", "values": {"volume": 20.42, "a": 4.221, "c": 9.166}}, {"method": "r²SCAN+D3", "program": "our DFT code", "values": {"volume": 20.06, "a": 4.196, "c": 9.113}, "vCPU_hours": 0.053, "longest_run": "Our DFT code, r²SCAN+D3 relaxation (8 atoms, 64 k-points, 6 steps): 13 s on 4 vCPUs (AMD EPYC)"}, {"method": "r²SCAN+D4", "program": "our DFT code", "values": {"volume": 20.2, "a": 4.205, "c": 9.14}, "vCPU_hours": 0.053, "longest_run": "Our DFT code, r²SCAN+D4 relaxation (8 atoms, 64 k-points, 6 steps): 14 s on 4 vCPUs (AMD EPYC)"}, {"method": "r²SCAN+rVV10", "program": "our DFT code", "values": {"volume": 20.05, "a": 4.2, "c": 9.093}, "vCPU_hours": 0.056, "longest_run": "Our DFT code, r²SCAN+rVV10 single point (8 atoms, 64 k-points, spin-polarised): 12 s on 4 vCPUs (Intel Xeon Platinum 8259CL)"}, {"method": "r²SCAN-L", "program": "VASP 6.6.1", "values": {"volume": 20.44, "a": 4.232, "c": 9.13}}, {"method": "SCAN", "program": "VASP 6.6.1", "values": {"volume": 20.28, "a": 4.21, "c": 9.152}}], "hybrid functionals": [{"method": "B3LYP", "program": "our DFT code", "values": {"volume": 21.77, "a": 4.31, "c": 9.378}, "vCPU_hours": 0.39, "longest_run": "Our DFT code, B3LYP relaxation (8 atoms, 36 k-points, 6 steps): 56 s on 16 vCPUs (Intel Xeon)"}, {"method": "HSE06", "program": "our DFT code", "values": {"volume": 20.66, "a": 4.235, "c": 9.217}, "vCPU_hours": 0.28, "longest_run": "Our DFT code, HSE06 relaxation (8 atoms, 36 k-points, 6 steps): 33 s on 16 vCPUs (Intel Xeon)"}, {"method": "HSE06+D3", "program": "our DFT code", "values": {"volume": 19.53, "a": 4.17, "c": 8.987}, "vCPU_hours": 0.36, "longest_run": "Our DFT code, HSE06+D3 relaxation (8 atoms, 36 k-points, 5 steps): 32 s on 16 vCPUs (AMD EPYC)"}, {"method": "HSEsol", "program": "our DFT code", "values": {"volume": 19.8, "a": 4.185, "c": 9.045}, "vCPU_hours": 0.67, "longest_run": "Our DFT code, HSEsol relaxation (8 atoms, 36 k-points, 7 steps): 1.9 min on 16 vCPUs (Intel Xeon)"}, {"method": "PBE0", "program": "our DFT code", "values": {"volume": 20.63, "a": 4.236, "c": 9.196}, "vCPU_hours": 0.31, "longest_run": "Our DFT code, PBE0 relaxation (8 atoms, 36 k-points, 6 steps): 43 s on 16 vCPUs (AMD EPYC)"}, {"method": "r²SCAN0", "program": "our DFT code", "values": {"volume": 20.45, "a": 4.228, "c": 9.149}, "vCPU_hours": 0.24, "longest_run": "Our DFT code, r²SCAN0 relaxation (8 atoms, 36 k-points, 5 steps): 25 s on 16 vCPUs (AMD EPYC)"}, {"method": "r²SCANh", "program": "our DFT code", "values": {"volume": 20.43, "a": 4.223, "c": 9.165}, "vCPU_hours": 0.2, "longest_run": "Our DFT code, r²SCANh relaxation (8 atoms, 36 k-points, 3 steps): 23 s on 16 vCPUs (AMD EPYC)"}]}, "without_a_value": [{"methods": ["r²SCAN in ABINIT"]}, {"methods": ["revTPSS in VASP"], "why": "It gave no result. The electrons did not reach self-consistency."}, {"methods": ["OFR2 in VASP"], "why": "Our set-up doesn't run it."}]}